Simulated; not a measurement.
{"formula": "Ge4Se3S", "space_group": "P-1", "property": "a dopant's or impurity's charge states, levels and formation energy", "of": {"defect": "interstitial Mo"}, "series": ["Guests between the atoms in Ge4Se3S (P-1)", "Mo between the atoms in different crystals"], "results": {"r²SCAN+rVV10": {"method": {"name": "r²SCAN+rVV10 supercell at one k-point, searched from several starting structures in PBEsol, corrected for its size, and set against HSE06's band edges, with the energies of the states that are stable or nearly so from a larger supercell of 144 atoms at four k-points", "program": "VASP 6.6.1 for the supercells and the alignment of the band edges, and our DFT code for the host's permittivities, gap in HSE06 and competing phases, with our own scripts for the search, the relaxations and the size correction", "known_error": "As it's run here, against 10 measured levels of interstitials (all in Si or Ge), this method was 0.08 eV off on average, or 7% of the gap (18% at worst), where guessing mid-gap is 27% off. Any that it didn't find in the gap (2) count as at its edge. That passed our mark. As it's run here, against 33 measured levels of 4d and 5d metals on a site (21 in Si or Ge), this method was 0.18 eV off on average, or 14% of the gap (35% at worst), and mostly too high, where guessing mid-gap is 26% off. Any that it didn't find in the gap (5) count as at its edge. That passed our mark. The tests of the method as it's run here weren't blind: the calculation, and our rules for which values count, were refined after results on those cases had been seen, though nothing was fitted to them. Formation energies were checked only for 8 interstitial 3d metals in Si, and were 0.43 eV (16%) from measured ones on average, and mostly too low.", "formation_energies": "They are VASP's, all lowered by 0.01 eV, which is our DFT code's difference from it on single points at a charge of 0, each with its own elements. That is because VASP's PAW files here are lighter."}, "values": {"host_band_gap_in_HSE06_eV": 1.46, "stable_charges": [3, 2, 0, -2], "further_charges_may_be_stable": true, "transition_levels": [{"charges": "+3/+2", "above_valence_band_eV": 0.46, "below_conduction_band_eV": 1.0}, {"charges": "+2/0", "above_valence_band_eV": 0.6, "below_conduction_band_eV": 0.86}, {"charges": "0/-2", "above_valence_band_eV": 1.03, "below_conduction_band_eV": 0.43}], "formation_energy_with_fermi_level_at_valence_band_top_eV": {"+4": 2.47, "+3": 2.43, "+2": 2.89, "+1": 3.61, "0": 4.08, "-1": 5.14, "-2": 6.14}, "formation_energy_with_fermi_level_in_mid_gap_eV": 4.08, "growth_for_these_energies": {"favours_the_defect": "most", "chemical_potentials_from_elements_at_0_K_eV": {"Mo": -1.78}, "in_equilibrium_with": ["the phases into which the crystal would decompose, in its place", "elemental Ge", "solid GeS₂ from the Materials Project", "solid MoS₂ from the Materials Project"]}, "unpaired_electrons": {"+3": 3, "+2": null, "0": null, "-2": 0}, "capture_of_a_carrier": {"check_of_the_relaxation_energy": {"method": "r²SCAN+rVV10 in VASP, on its own structures, corrected for each cell's size", "in_the_first_supercell_at_one_k_point_eV": 0.37, "in_144_atoms_with_four_k_points_eV": 0.2, "note": "If the defect's level is nearly degenerate, those four can hide a real Jahn–Teller distortion, and that cell's value may itself be too low."}, "doubt": "In r²SCAN+rVV10 a larger supercell with four k-points makes the relaxation energy 46% lower. If the defect's level is nearly degenerate, those four can hide a real Jahn–Teller distortion, and that cell's value may itself be too low. Neither cell's value is known to be right. This capture's own is the first cell's, so it and the distance, Huang–Rhys factor, barrier and emission that go with it can't be trusted. The zero-phonon line doesn't depend on it.", "charge_before": 2, "captures": "electron", "zero_phonon_line_eV": 0.74, "relaxation_energy_eV": 0.37, "mean_phonon_energy_meV": null, "huang_rhys_factor": null, "classical_barrier_to_nonradiative_capture_eV": null, "emission_peak_if_radiative_eV": null, "emission_width_at_300_K_eV": null}}, "bader_charges": {"method": "Bader's partition of r²SCAN+rVV10's density in our DFT code, on VASP's structures and spins, in units of e. They are usually much smaller than formal charges.", "by_the_cell's_charge": {"+3": {"guest": 1.11, "nearest_neighbours": [{"element": "Ge", "count": 3, "mean_charge": 0.68, "in_the_perfect_crystal": 0.74}, {"element": "Se", "count": 3, "mean_charge": -0.67, "in_the_perfect_crystal": -0.68}, {"element": "S", "count": 1, "mean_charge": -0.87, "in_the_perfect_crystal": -0.86}]}, "+2": {"guest": 0.96, "nearest_neighbours": [{"element": "Ge", "count": 3, "mean_charge": 0.66, "in_the_perfect_crystal": 0.74}, {"element": "Se", "count": 3, "mean_charge": -0.68, "in_the_perfect_crystal": -0.68}, {"element": "S", "count": 1, "mean_charge": -0.88, "in_the_perfect_crystal": -0.86}]}, "0": {"guest": 0.62, "nearest_neighbours": [{"element": "Ge", "count": 3, "mean_charge": 0.58, "in_the_perfect_crystal": 0.74}, {"element": "Se", "count": 1, "mean_charge": -0.71, "in_the_perfect_crystal": -0.68}, {"element": "S", "count": 2, "mean_charge": -0.9, "in_the_perfect_crystal": -0.86}]}, "−2": {"guest": 0.71, "nearest_neighbours": [{"element": "Ge", "count": 3, "mean_charge": 0.41, "in_the_perfect_crystal": 0.74}, {"element": "Se", "count": 3, "mean_charge": -0.71, "in_the_perfect_crystal": -0.68}, {"element": "S", "count": 1, "mean_charge": -0.94, "in_the_perfect_crystal": -0.86}]}}}, "second_code": {"method": "Our DFT code repeated the stable states in r²SCAN+rVV10 as single points on VASP's structures and spins, with its own PAW files and its own energies of the elements. It then searched each for a lower electronic state, with the spin free and the atoms held. The structures, the band edges, any change in a larger supercell and any hydrogen-like estimate are taken from the first calculation, so those aren't checked.", "levels_above_valence_band": {"(+3/+2)": {"VASP_eV": 0.46, "dft_eV": 0.46, "difference_as_percent_of_the_gap": 0.1}, "(+2/0)": {"VASP_eV": 0.6, "dft_eV": 0.6, "difference_as_percent_of_the_gap": 0.3}, "(0/−2)": {"VASP_eV": 1.03, "dft_eV": 1.05, "difference_as_percent_of_the_gap": 1.7}}, "formation_energy_from_the_elements_in_mid_gap": {"VASP_eV": 2.31, "dft_eV": 2.31, "difference_as_percent": -0.3}, "search_by_charge": {"+3": "It found no state more than 0.05 eV lower.", "+2": "It found no state more than 0.05 eV lower.", "0": "It found no state more than 0.05 eV lower.", "−2": "It found no state more than 0.05 eV lower."}}, "g0w0": {"method": "Our DFT code ran G₀W₀ from r²SCAN, without spin–orbit coupling, on the host's own cell, with a k-mesh of 3×3×2, and on the defect's closed shells, with the supercell's 64 sites and one k-point. A closed shell's quasiparticle gives the level with the atoms held, and our own code corrects that for the cell's size, taking its charge as a point. VASP's energy of the relaxation that follows is added where an electron leaves, and subtracted where one arrives. A level that takes several electrons at once is the mean of its steps. These levels weren't converged in the cell's size or checked against measurements, and a d or f level can depend strongly on the functional from which G₀W₀ starts.", "host's_gap_eV": 1.6, "levels": {"(0/−2)": {"r²SCAN+rVV10's_level_as_percent_of_HSE06's_gap": 71, "G₀W₀'s_level_above_its_valence_band_eV": 1.18, "as_percent_of_its_gap": 74, "steps": [{"from_charge": 0, "to_charge": -1, "G₀W₀'s_level_with_the_atoms_held_eV": 1.57, "r²SCAN+rVV10's_relaxation_energy_eV": 0.38, "change_in_a_larger_supercell_eV": 0.06}, {"from_charge": -2, "to_charge": -1, "G₀W₀'s_level_with_the_atoms_held_eV": 0.83, "r²SCAN+rVV10's_relaxation_energy_eV": 0.17, "change_in_a_larger_supercell_eV": 0.1}]}}}}, "HSE06": {"method": {"name": "HSE06 supercell at one k-point, with the atoms relaxed from where r²SCAN+rVV10 left them after a search in PBEsol, and also from where the other hybrid did, and corrected for its size, with r²SCAN+rVV10's changes of energy in a larger supercell of 144 atoms at four k-points", "program": "Our DFT code, after the semilocal runs in VASP 6.6.1, with our own scripts for the search, the relaxations and the size correction", "known_error": "As it's run here, against 9 measured levels of interstitials (all in Si or Ge), this method was 0.13 eV off on average, or 12% of the gap (28% at worst), where guessing mid-gap is 26% off. Any that it didn't find in the gap (2) count as at its edge. That missed our pass mark, since it lacked over a fifth of the levels. It gave no value for 1 more. As it's run here, against 33 measured levels of 4d and 5d metals on a site (21 in Si or Ge), this method was 0.12 eV off on average, or 10% of the gap (32% at worst), and mostly too high, where guessing mid-gap is 26% off. Any that it didn't find in the gap (6) count as at its edge. That passed our mark. The tests of the method as it's run here weren't blind: the calculation, and our rules for which values count, were refined after results on those cases had been seen, though nothing was fitted to them."}, "values": {"host_band_gap_eV": 1.47, "stable_charges": [3, 2, 0, -2], "further_charges_may_be_stable": true, "transition_levels": [{"charges": "+3/+2", "below_conduction_band_eV": 0.92}, {"charges": "+2/0", "above_valence_band_eV": 0.64, "below_conduction_band_eV": 0.82}, {"charges": "0/-2", "above_valence_band_eV": 1.12, "below_conduction_band_eV": 0.34}]}}, "DD-RSH-CAM": {"method": {"name": "DD-RSH-CAM supercell at one k-point, with the atoms relaxed from where r²SCAN+rVV10 left them after a search in PBEsol, and corrected for its size, with r²SCAN+rVV10's changes of energy in a larger supercell of 144 atoms at four k-points", "program": "Our DFT code, after the semilocal runs in VASP 6.6.1, with our own scripts for the search, the relaxations and the size correction", "known_error": "As it's run here, against 9 measured levels of interstitials (all in Si or Ge), this method was 0.23 eV off on average, or 20% of the gap (54% at worst), and mostly too high, where guessing mid-gap is 26% off. Any that it didn't find in the gap (2) count as at its edge. That missed our pass mark, since it lacked over a fifth of the levels. It gave no value for 1 more. As it's run here, against 31 measured levels of 4d and 5d metals on a site (21 in Si or Ge), this method was 0.17 eV off on average, or 13% of the gap (32% at worst), and mostly too high, where guessing mid-gap is 25% off. Any that it didn't find in the gap (6) count as at its edge. That passed our mark. It gave no value for 2 more. The tests of the method as it's run here weren't blind: the calculation, and our rules for which values count, were refined after results on those cases had been seen, though nothing was fitted to them."}, "values": {"host_band_gap_eV": 1.41, "stable_charges": [3, 2, 0, -1, -2], "further_charges_may_be_stable": true, "transition_levels": [{"charges": "+3/+2", "above_valence_band_eV": 0.58, "below_conduction_band_eV": 0.84}, {"charges": "+2/0", "above_valence_band_eV": 0.72, "below_conduction_band_eV": 0.7}, {"charges": "0/-1", "above_valence_band_eV": 1.06, "below_conduction_band_eV": 0.36}, {"charges": "-1/-2", "above_valence_band_eV": 1.16}]}}}, "formation_energy_from_the_elements_in_mid_gap": {"about": "The guest comes from its element at 0 K, and any atom that it replaces returns to its own, so no compound limits their chemical potentials. The Fermi level is in the middle of HSE06's gap, and each method has its own lowest charge there. The elements have r²SCAN's structures and magnetic orders in each method, but for weak moments and moves worth under 0.05 eV, and any change that r²SCAN found in a larger supercell is added in each. Unless it's noted otherwise, the r²SCAN and rev-vdW-DF2 values are VASP's, shifted by our DFT code's difference from it on single points in r²SCAN. The HSE06 value comes from the same code and supercells as its levels, with no dispersion forces. The rev-vdW-DF2 value comes from single points in VASP on r²SCAN's structures and spins, at each charge within 0.5 eV of the lowest in r²SCAN. HSE06's and rev-vdW-DF2's formation energies haven't been checked against measurements. HSE06's value rests on elemental Mo, and a hybrid is poorly suited to a metal with partly filled d bands.", "r²SCAN+rVV10": {"program": "VASP, shifted towards our DFT code", "charge": 0, "energy_eV": 2.31}, "HSE06": {"program": "our DFT code", "charge": 0, "energy_eV": 2.23, "by_charge_with_fermi_level_at_valence_band_top_eV": {"+3": 0.41, "+2": 0.95, "0": 2.23, "−2": 4.48}}, "rev-vdW-DF2": {"program": "VASP, shifted towards our DFT code", "charge": 0, "energy_eV": 2.34}, "agreement": {"on_the_sign": "they agree", "spread_eV": 0.11, "spread_as_percent_of_the_mean_size": 5}}, "explaining_quantities": {"about": "These are for the first supercell, and the charges that came out stable, except those whose energy is only an estimate. Each functional relaxes from the last one's structure, and stops once it's predicted to gain under 8 meV more (16 in r²SCAN, after its first step), so distances may be a few hundredths of an Å off its own minimum, or still the last one's. One k-point can split bonds that should be equal, by as much as 6% for a soft centre in a narrow gap, and so a splitting of that size doesn't show a real distortion. A guest's move off its site may be false too. Orbitals are Kohn–Sham ones at the supercell's one k-point, which misses the band edges, and count from that functional's own valence-band top with no correction for the cell's charge, so they aren't transition levels. The nearest atoms needn't all be bonded.", "host_band_edges_on_r²SCAN+rVV10's_structure_with_the_mean_potentials_aligned": {"r²SCAN+rVV10": {"valence_band_top_eV": 0.0, "conduction_band_bottom_eV": 1.1}, "HSE06": {"valence_band_top_eV": -0.16, "conduction_band_bottom_eV": 1.3}}, "host_static_permittivity_in_r²SCAN_principal_values": [17.0, 17.6, 21.9], "r²SCAN+rVV10": {"moments_and_shares": "within VASP's atomic spheres", "by_charge": {"+3": {"nearest_atoms_Å": {"S": [2.41], "Se": [2.58, 2.64, 2.68], "Ge": [2.7, 2.75, 2.87]}, "largest_move_of_a_host_atom_Å": 1.05, "the_cell's_moment_μB": 3, "moment_on_the_guest_μB": 2.08, "highest_filled_orbital": {"eV": 0.08, "percent_on_the_guest": 31}, "lowest_empty_orbital": {"eV": 0.84, "percent_on_the_guest": 31}}, "+2": {"is_settled": false, "nearest_atoms_Å": {"S": [2.39], "Ge": [2.53, 2.7, 2.79], "Se": [2.62, 2.67, 2.75]}, "largest_move_of_a_host_atom_Å": 1.03, "the_cell's_moment_μB": 2, "moment_on_the_guest_μB": 1.5, "highest_filled_orbital": {"eV": 0.46, "percent_on_the_guest": 45}, "lowest_empty_orbital": {"eV": 0.88, "percent_on_the_guest": 40}}, "0": {"is_settled": false, "nearest_atoms_Å": {"Ge": [2.38, 2.45, 2.46], "S": [2.49, 2.55], "Se": [2.67]}, "largest_move_of_a_host_atom_Å": 1.04, "the_cell's_moment_μB": 0, "highest_filled_orbital": {"eV": 0.28, "percent_on_the_guest": 58}, "lowest_empty_orbital": {"eV": 1.12, "percent_on_the_guest": 18}}, "-2": {"nearest_atoms_Å": {"Ge": [2.46, 2.47, 2.48], "S": [2.53], "Se": [2.59, 2.79, 2.87]}, "largest_move_of_a_host_atom_Å": 1.25, "the_cell's_moment_μB": 0, "highest_filled_orbital": {"eV": 0.36, "percent_on_the_guest": 29}, "lowest_empty_orbital": {"eV": 1.19, "percent_on_the_guest": 17}}}}, "HSE06": {"moments_and_shares": "Hirshfeld's and Voronoi's, in our DFT code", "by_charge": {"+3": {"nearest_atoms_Å": {"S": [2.42], "Se": [2.56, 2.6, 2.65], "Ge": [2.7, 2.78, 2.94]}, "largest_move_of_a_host_atom_Å": 1.04, "the_cell's_moment_μB": 3, "moment_on_the_guest_μB": 2.17, "highest_filled_orbital": {"eV": 0.04, "percent_on_the_guest": 17}, "lowest_empty_orbital": {"eV": 1.28, "percent_on_the_guest": 18}}, "+2": {"nearest_atoms_Å": {"S": [2.4], "Ge": [2.51, 2.73, 2.82], "Se": [2.59, 2.63, 2.73]}, "largest_move_of_a_host_atom_Å": 1.01, "the_cell's_moment_μB": 2, "moment_on_the_guest_μB": 1.51, "highest_filled_orbital": {"eV": 0.47, "percent_on_the_guest": 35}, "lowest_empty_orbital": {"eV": 1.35, "percent_on_the_guest": 12}}, "0": {"nearest_atoms_Å": {"Ge": [2.37, 2.45, 2.46], "S": [2.47, 2.55], "Se": [2.64]}, "largest_move_of_a_host_atom_Å": 1.06, "the_cell's_moment_μB": 0, "highest_filled_orbital": {"eV": 0.24, "percent_on_the_guest": 41}, "lowest_empty_orbital": {"eV": 1.52, "percent_on_the_guest": 7}}, "-2": {"nearest_atoms_Å": {"Ge": [2.46, 2.47, 2.48], "S": [2.52], "Se": [2.6, 2.75, 2.81]}, "largest_move_of_a_host_atom_Å": 1.26, "the_cell's_moment_μB": 0, "highest_filled_orbital": {"eV": 0.38, "percent_on_the_guest": 14}, "lowest_empty_orbital": {"eV": 1.59, "percent_on_the_guest": 7}}}}, "DD-RSH-CAM": {"moments_and_shares": "Hirshfeld's and Voronoi's, in our DFT code", "by_charge": {"+3": {"nearest_atoms_Å": {"S": [2.42], "Se": [2.56, 2.6, 2.65], "Ge": [2.72, 2.8, 2.97]}, "largest_move_of_a_host_atom_Å": 1.05, "the_cell's_moment_μB": 3, "moment_on_the_guest_μB": 2.24, "highest_filled_orbital": {"eV": -0.03, "percent_on_the_guest": 11}, "lowest_empty_orbital": {"eV": 1.28, "percent_on_the_guest": 17}}, "+2": {"nearest_atoms_Å": {"S": [2.42], "Se": [2.58, 2.64, 2.83], "Ge": [2.67, 2.76, 2.85]}, "largest_move_of_a_host_atom_Å": 0.99, "the_cell's_moment_μB": 4, "moment_on_the_guest_μB": 2.56, "highest_filled_orbital": {"percent_on_the_guest": 20}, "lowest_empty_orbital": {"eV": 1.33, "percent_on_the_guest": 11}}, "0": {"nearest_atoms_Å": {"Ge": [2.38, 2.46, 2.47], "S": [2.46, 2.53], "Se": [2.63]}, "largest_move_of_a_host_atom_Å": 1.04, "the_cell's_moment_μB": 0, "highest_filled_orbital": {"eV": 0.2, "percent_on_the_guest": 38}, "lowest_empty_orbital": {"eV": 1.48, "percent_on_the_guest": 7}}, "-1": {"nearest_atoms_Å": {"S": [2.38], "Ge": [2.62, 2.66], "Se": [2.67, 2.69, 2.74]}, "largest_move_of_a_host_atom_Å": 1.24, "the_cell's_moment_μB": 3, "moment_on_the_guest_μB": 2.38, "highest_filled_orbital": {"eV": 0.36, "percent_on_the_guest": 5}, "lowest_empty_orbital": {"eV": 1.41, "percent_on_the_guest": 11}}, "-2": {"nearest_atoms_Å": {"Ge": [2.47, 2.48, 2.49], "S": [2.51], "Se": [2.59, 2.74, 2.81]}, "largest_move_of_a_host_atom_Å": 1.25, "the_cell's_moment_μB": 0, "highest_filled_orbital": {"eV": 0.38, "percent_on_the_guest": 11}, "lowest_empty_orbital": {"eV": 1.56, "percent_on_the_guest": 7}}}}}, "structure": {"host": {"relaxed_in": "r²SCAN+rVV10", "relaxed_by": "our DFT code", "cell": {"a": 5.879, "b": 5.879, "c": 11.485, "alpha": 101.76, "beta": 102.22, "gamma": 100.71}, "sites": [["Ge", "2i", 0.1277, 0.246, 0.1248], ["Ge", "2i", 0.2418, 0.616, 0.6208], ["Ge", "2i", 0.2437, 0.8702, 0.3798], ["Ge", "2i", 0.3627, 0.2547, 0.8678], ["Se", "2i", 0.2075, 0.697, 0.1512], ["Se", "2i", 0.2975, 0.8064, 0.8498], ["Se", "2i", 0.3033, 0.2989, 0.3545], ["S", "2i", 0.1889, 0.2112, 0.6502]], "starting_structure": "an ordered model of a disordered alloy, made by putting other elements into a structure from the Materials Project or the Crystallography Open Database and relaxing it with the learned potential PET-OMat"}, "defect_in_r²SCAN+rVV10": {"supercell_vectors_Å": [[-11.759, 0.017, -0.021], [3.539, -2.952, -10.849], [-3.71, -11.548, 0.007]], "the_16_nearest_atoms_from_the_guest_by_charge_Å": {"+3": [["S", 1.84, -1.55, -0.14], ["Se", -2.01, 1.62, 0.02], ["Se", 0.92, 1.35, -2.07], ["Se", -1.21, -1.29, -2.02], ["Ge", 0.65, 2.37, 1.12], ["Ge", -2.25, -1.11, 1.11], ["Ge", 0.49, -0.41, 2.8], ["Ge", 0.86, -0.81, -3.37], ["Ge", -2.42, 1.89, -2.57], ["Se", 3.93, 1.48, 0.02], ["S", 2.78, 0.08, 3.22], ["Ge", 4.14, -1.06, 0.31], ["Se", -0.73, -4.24, 0.03], ["Ge", 1.79, -3.92, 0.28], ["Se", 0.42, -2.86, 3.21], ["S", -3.2, 0.07, 3.03]], "+2, not settled": [["S", 1.77, -1.6, -0.13], ["Ge", 0.65, 2.21, 1.04], ["Se", 0.84, 1.3, -2.11], ["Se", -2.23, 1.46, 0.02], ["Ge", -2.35, -0.96, 0.91], ["Se", -1.26, -1.37, -2.02], ["Ge", 0.44, -0.51, 2.7], ["Ge", 0.8, -0.89, -3.37], ["Ge", -2.55, 1.76, -2.58], ["Se", 3.81, 1.4, -0.01], ["S", 2.72, 0.0, 3.18], ["Ge", 4.07, -1.13, 0.3], ["Se", -0.82, 2.94, 3.03], ["Ge", 1.72, -3.97, 0.26], ["S", 0.61, 4.3, 0.06], ["Se", 0.36, -2.96, 3.16]], "0, not settled": [["Ge", -0.69, -1.74, -1.46], ["Ge", 1.47, -1.27, 1.49], ["Ge", 1.85, 0.77, -1.43], ["S", -1.47, 1.26, -1.57], ["S", 0.15, 2.02, 1.56], ["Se", -1.98, -0.75, 1.63], ["Ge", -2.22, 1.74, 1.32], ["Se", 2.66, -2.44, -1.63], ["Se", 1.69, 3.37, -1.59], ["Se", 0.94, -0.77, 3.93], ["Ge", -3.84, 1.03, -1.26], ["Se", -3.15, -2.26, -1.62], ["S", 1.47, -3.62, 1.67], ["Ge", -0.94, -3.97, 1.26], ["Ge", 3.73, 1.75, 1.34], ["Se", 3.91, -0.81, 1.68]], "-2": [["Ge", 1.87, 1.2, -1.06], ["Ge", -0.84, -2.01, -1.17], ["Ge", -0.73, 0.7, -2.26], ["S", 1.92, -1.6, 0.42], ["Se", -1.93, 1.65, 0.54], ["Se", -1.21, -1.16, 2.22], ["Se", 0.96, 1.48, 2.26], ["Ge", -1.38, 1.17, 3.14], ["Ge", 2.03, -1.64, 2.73], ["S", 0.67, -2.91, -2.89], ["S", -0.53, 3.04, -2.8], ["Se", -3.06, 0.15, -2.84], ["Se", 3.14, -0.12, -2.9], ["Se", -0.8, -4.2, 0.29], ["Se", 4.05, 1.61, 0.25], ["S", 0.48, 4.47, 0.31]]}}}, "notes": {"on all the methods": ["Charges from +6 to −2 were calculated, in a supercell of 64 atoms whose images lie 11.8 Å apart. There, at one mean-value k-point, away from Γ, VASP relaxed 322 defect structures with PBEsol, and then, with r²SCAN+rVV10, the best at each charge that the defect held. A relaxation stops, often at its first step in the second functional, once it is predicted to gain under 4 meV more in the first or 8 meV in the second (16 after its first step), and that gain is counted. One that runs out of steps may have up to 50 meV left. The size correction (after Kumagai and Oba) uses a static permittivity of 17 to 22 by axis. Of the structures in PBEsol, 168 began from random places, at charges of +4, +3, +2, +1, 0, −1 and −2. An earlier best structure at each such charge was also relaxed further in PBEsol, towards a tolerance of 0.2 meV. Where PBEsol left other forms near the best there, the lowest few were relaxed in r²SCAN+rVV10 too. Last, ten in PBEsol began from the best structure of a nearby charge. That stage, with its finds carried to nearby charges, lowered the first supercell's own state by 0.06 eV at +2, 0.12 eV at +1, 0.08 eV at 0, 0.08 eV at −1 and 0.61 eV at −2. Since the first supercell's size can decide between close structures, three more of them, at charges of +4 and +2, were relaxed in r²SCAN+rVV10 in a larger one too. So were two that came of relaxing a winner's structure at a nearby charge in the first supercell, at charges of +1 and 0. For the charge +2 such a structure lies 0.14 eV (10% of HSE06's gap) below the earlier choice there, and 0.06 eV above it in the first supercell. It takes that one's place in both cells. A structure that was replaced didn't go on to the hybrids, in which it could be the lower.", "Only its likeliest places and some random ones were calculated, so a lower one may have been missed.", "A guest that takes a host atom's site, and leaves that atom between the others, can count as this defect too, but the search often misses such forms. The values aren't compared with those of the two as separate defects, which may cost less.", "Only the nearest neighbours are listed, so longer bonds may be left out.", "Every value leaves out spin–orbit coupling, which in r²SCAN+rVV10 hardly changes the host's gap.", "The host was relaxed with its symmetry kept. On a coarser k-mesh that both codes took, VASP's gap with the supercell's PAW files differs from our DFT code's in HSE06 by −0.006 eV (−0.4%), and in DD-RSH-CAM by +0.026 eV (+1.8%).", "DD-RSH-CAM's share of exact exchange comes from the electronic permittivity in r²SCAN, and wasn't made self-consistent. Fitted to the screening in the random-phase approximation on r²SCAN's bands, its inverse range is 1.24 Å⁻¹.", "The search can still miss a lower structure. In 91 settled defects of a random sample, twelve further random starting structures at each charge that they held lowered the least energy at some Fermi level by over 0.1 eV in 11, in r²SCAN's first supercell. The median of those falls was 0.4 eV (17% of the gap), and the largest 1.9 eV. Counting unstable charges too, 27 of 424 states fell by over 0.1 eV. This record's search had one more round than was tested there, and how often that still misses a structure wasn't measured.", "At a charge of +2, +1, 0 and −1, the search's last stage replaced its earlier state, for a gain of under 0.5 eV. That earlier state could still be the lower in a larger supercell or a hybrid.", "To scale any error here, 0.1 eV is 6.9% of this crystal's gap in HSE06. The tests and other runs of ours that the methods' notes cite mostly used earlier builds of the programs."], "on r²SCAN+rVV10": ["Aligned by the mean electrostatic potential, HSE06's valence-band top lies 0.16 eV below r²SCAN+rVV10's, and its conduction-band bottom 0.19 eV above r²SCAN+rVV10's, whose gap is 1.10 eV with the supercell's settings. Unless it is said below, a deep level stays put while those edges move, so its depth changes by that edge's shift.", "With r²SCAN+rVV10, VASP also relaxed the states that are stable or nearly so in a larger supercell, of 144 atoms whose images lie 15.6 Å apart, and corrected them likewise. That changed their energies by +0.18 eV at +4, +0.09 eV at +3, +0.02 eV at +2, +0.20 eV at +1, +0.02 eV at 0, +0.08 eV at −1 and +0.19 eV at −2. In that cell they and the perfect crystal were last relaxed with four k-points in place of one, which by itself changed their energies by up to 0.13 eV. The results include those changes, while the structures and the relaxation that follows a capture are the first cell's. Any other charge takes the change of the nearest one that was repeated, or of that one's earlier structure where the larger cell chose another. Counting from the valence-band top, and with the structures that the larger cell chose, the first cell alone gave (+4/+3) at 0.05 eV; (+3/+2) at 0.53 eV; (+2/+1) at 0.54 eV; (+1/0) at 0.65 eV; (0/−2) at 0.95 eV.", "The level (+2/0) takes more than one electron at once (negative U), and there the charge +1 lies 0.12 eV higher. The level (0/−2) takes more than one electron at once, but there the charge −1 lies 0.02 eV higher, so near that a negative U isn't shown.", "At a charge of +3, with three unpaired electrons and 81% of the atoms' spin on one Mo, it has 1 S at 2.41 Å, 3 Se at 2.58 to 2.68 Å and 3 Ge at 2.70 to 2.87 Å, and 3 Ge atoms have moved 0.9 to 1.1 Å away from it. At a charge of +2, with two unpaired electrons and 75% of the atoms' spin on one Mo, it has 1 S at 2.39 Å, 3 Ge at 2.53 to 2.79 Å and 3 Se at 2.62 to 2.75 Å, and 3 Ge atoms have moved 0.8 to 1.0 Å off their sites. At a charge of 0, it has 3 Ge at 2.38 to 2.46 Å, 2 S at 2.49 to 2.55 Å and 1 Se at 2.67 Å, and 2 S atoms have moved 0.8 to 1.0 Å off their sites. At a charge of −2, it has 3 Ge at 2.47 Å, 1 S at 2.53 Å and 3 Se at 2.59 to 2.87 Å, and 2 Ge atoms have moved 1.1 to 1.3 Å off their sites.", "These energies put the crystal 31 meV per atom above its competing phases of other formulas, so it is taken as level with them, which narrows the chemical potentials' range or fixes them. From its element at 0 K, whatever else that would form, it costs 1.78 eV less.", "At a charge of +2 the defect can capture an electron from the conduction-band bottom, which frees 0.74 eV. The atoms then rearrange, by 31.5 amu^½ Å in mass-weighted distance, and give 0.37 eV to phonons. An atom moves by 1.5 Å or more, even to the nearest copy of the final structure. Any error in HSE06's gap passes into these energies. This capture is at the level (+2/+1), 0.72 eV above the valence-band top and 0.74 eV below the conduction-band bottom. That isn't among the levels above, since the state at a charge of +1 misses being stable by 0.12 eV where it comes nearest. In that state, with three unpaired electrons and 72% of the atoms' spin on one Mo, it has 2 S at 2.39 to 2.54 Å, 3 Ge at 2.52 to 2.65 Å and 1 Se at 2.67 Å, and 2 S atoms have moved 0.8 to 0.9 Å off their sites. With the atoms held, the captured electron's level lies near its band as the supercell's own run has that, which needn't be at the edge from which these energies count. So it may be mixed with that band's states, which would weaken the forces, and the phonons' energy, the Huang–Rhys factor and any emission's width aren't settled. One pair of parabolas doesn't describe so long a move, so the phonons' energy, the Huang–Rhys factor and the barrier can't be trusted. This isn't the light of a transition within Mo's own d or f shells, which wasn't calculated. In our tests of an earlier version of this method in GaN, emission peaks were 0.15 to 0.9 eV too low, or 4 to 26% of its gap. In r²SCAN+rVV10 a larger supercell with four k-points makes the relaxation energy 46% lower. If the defect's level is nearly degenerate, those four can hide a real Jahn–Teller distortion, and that cell's value may itself be too low. Neither cell's value is known to be right. This capture's own is the first cell's, so it and the distance, Huang–Rhys factor, barrier and emission that go with it can't be trusted. The zero-phonon line doesn't depend on it.", "Where Mo has a partly filled d or f shell, its levels are less sure, since r²SCAN misplaces such a shell. The spin isn't settled, since in the first supercell, with four unpaired electrons the charge of +2 lies only about 0.02 eV higher than with two; and with two unpaired electrons the charge of 0 lies only about 0.13 eV higher than with none.", "With the Fermi level at the valence-band top, the formation energy is 4.25 eV at a charge of +6. By these runs that charge is never stable, and in a larger cell the defect may not keep it.", "The size correction reaches 1.6 eV in the first supercell, so the energy at a charge of +4 is less sure.", "The chemical potentials rest on energies at 0 K in r²SCAN+rVV10, by our DFT code, of the elements, the host and any competing phases, each relaxed within its symmetry and searched for lower magnetic states in small cells. Those phases were picked from lists of known and predicted crystals by earlier calculations and learned potentials' estimates, so one may have been missed. Unmeasured cells that seem to be only the host with a little of the guest weren't counted."], "on HSE06": ["Our DFT code then relaxed the perfect cell and 16 of the defect's structures in HSE06, on the same lattice but without dispersion forces. The perfect cell's atoms moved by up to 0.02 Å, which gained 0.02 eV, and the defect's structures were given the same moves beforehand. The valence-band top and the gap of 1.47 eV are HSE06's by our DFT code for the crystal's own cell, whose atoms were relaxed likewise, but on a k-mesh and with its symmetry kept. That widened the gap by 0.01 eV.", "At each structure's end our DFT code searched for a lower electronic state, with the net spin free. The atoms were held in that search, so it can miss a state that is lower only once they have moved. For the states that count it found none more than 0.03 eV lower.", "At a charge of +2 the defect was also relaxed from the structure and spin that it has in DD-RSH-CAM, which gave no clearly lower state that it holds tightly. At a charge of −1 the defect was also relaxed from the structure and spin that it has in DD-RSH-CAM, which gave no clearly lower state that it holds tightly.", "With r²SCAN+rVV10, VASP also relaxed the states that are stable or nearly so in a larger supercell, of 144 atoms whose images lie 15.6 Å apart, and corrected them likewise. That changed their energies by +0.18 eV at +4, +0.09 eV at +3, +0.02 eV at +2, +0.20 eV at +1, +0.02 eV at 0, +0.08 eV at −1 and +0.19 eV at −2. In that cell they and the perfect crystal were last relaxed with four k-points in place of one, which by itself changed their energies by up to 0.13 eV. HSE06 wasn't run in that cell, and its energies at those charges are given the same changes. Any other charge takes the change of the nearest one that was repeated, or of that one's earlier structure where the larger cell chose another.", "As the Fermi level rises through the gap, the defect's charge goes from +3 to +2, then 0, then −2. (+3/+2) lies 0.54 eV above the valence-band top and 0.92 eV below the conduction-band bottom. (+2/0) lies 0.64 eV above the valence-band top and 0.82 eV below the conduction-band bottom. It takes more than one electron at once, but there the charge +1 lies 0.05 eV higher, so near that a negative U isn't shown. (0/−2) lies 1.12 eV above the valence-band top and 0.34 eV below the conduction-band bottom. It takes more than one electron at once (negative U), and there the charge −1 lies 0.11 eV higher.", "Counting from the valence-band top, the study from r²SCAN+rVV10's energies, in HSE06's gap of 1.46 eV on r²SCAN's structure, has (+3/+2) at 0.46 eV; (+2/0) at 0.60 eV; (0/−2) at 1.03 eV.", "At a charge of +3, with three unpaired electrons and 72% of the atoms' spin on one Mo, it has 1 S at 2.42 Å, 3 Se at 2.56 to 2.65 Å and 3 Ge at 2.70 to 2.94 Å, and 3 Ge atoms have moved 0.9 to 1.0 Å off their sites. At a charge of +2, with two unpaired electrons and 68% of the atoms' spin on one Mo, it has 1 S at 2.40 Å, 3 Ge at 2.51 to 2.82 Å and 3 Se at 2.59 to 2.73 Å, and 3 Ge atoms have moved 0.8 to 1.0 Å off their sites. At a charge of 0, it has 3 Ge at 2.37 to 2.46 Å, 2 S at 2.47 to 2.55 Å and 1 Se at 2.64 Å, and 2 S atoms have moved 0.9 to 1.1 Å off their sites. At a charge of −2, it has 3 Ge at 2.47 Å, 1 S at 2.52 Å and 3 Se at 2.60 to 2.81 Å, and 2 Ge atoms have moved 1.2 to 1.3 Å off their sites.", "The defect's own relaxation in HSE06 gained 0.05 eV at +6, 0.04 eV at +4, 0.04 eV at +3, 0.03 eV at +2, 0.04 eV at +1, 0.02 eV at 0, 0.04 eV at −1 and 0.04 eV at −2.", "The following capture's numbers are only for information, and aren't settled, since one of its two states isn't counted as stable. At a charge of +2 the defect can capture an electron from the conduction-band bottom, which frees 0.77 eV. The atoms then rearrange, by 31.7 amu^½ Å in mass-weighted distance, and give 0.55 eV to phonons, so the emission peaks at 0.23 eV. An atom moves by 1.5 Å or more, even to the nearest copy of the final structure. By the forces that set off that motion, the phonons' mean energy is 11 meV, and so the Huang–Rhys factor is 49. That makes the band 0.18 eV wide at half its height in the cold, and 0.40 eV at 300 K. The two states' parabolas cross 0.02 eV up, which is the classical barrier to capture without light. Any error in HSE06's gap passes into these energies. This capture is at the level (+2/+1), 0.69 eV above the valence-band top and 0.77 eV below the conduction-band bottom. That isn't among the levels above, since the state at a charge of +1 misses being stable by 0.05 eV where it comes nearest. In that state, with three unpaired electrons and 59% of the atoms' spin on one Mo, it has 2 S at 2.39 to 2.55 Å, 3 Ge at 2.53 to 2.66 Å and 1 Se at 2.65 Å, and 2 S atoms have moved 0.8 to 0.9 Å off their sites.", "Where Mo has a partly filled d or f shell, its levels are less sure, since its starting structures and spins come from semilocal functionals, and a hybrid too can misplace such a shell."], "on DD-RSH-CAM": ["Our DFT code then relaxed the perfect cell and 14 of the defect's structures in DD-RSH-CAM, on the same lattice but without dispersion forces. The perfect cell's atoms moved by up to 0.02 Å, which gained 0.01 eV, and the defect's structures were given the same moves beforehand. The valence-band top and the gap of 1.41 eV are DD-RSH-CAM's by our DFT code for the crystal's own cell, whose atoms were relaxed likewise, but on a k-mesh and with its symmetry kept. That hardly changed the gap. DD-RSH-CAM's share of exact exchange falls from 100% at short range to 8% at long range, which is the inverse of the crystal's electronic permittivity, and is half way between at 0.4 Å.", "At each structure's end our DFT code searched for a lower electronic state, with the net spin free. The atoms were held in that search, so it can miss a state that is lower only once they have moved. For the states that count it found none more than 0.03 eV lower.", "With r²SCAN+rVV10, VASP also relaxed the states that are stable or nearly so in a larger supercell, of 144 atoms whose images lie 15.6 Å apart, and corrected them likewise. That changed their energies by +0.18 eV at +4, +0.09 eV at +3, +0.02 eV at +2, +0.20 eV at +1, +0.02 eV at 0, +0.08 eV at −1 and +0.19 eV at −2. In that cell they and the perfect crystal were last relaxed with four k-points in place of one, which by itself changed their energies by up to 0.13 eV. DD-RSH-CAM wasn't run in that cell, and its energies at those charges are given the same changes. Any other charge takes the change of the nearest one that was repeated, or of that one's earlier structure where the larger cell chose another.", "As the Fermi level rises through the gap, the defect's charge goes from +3 to +2, then 0, then −1, then −2. (+3/+2) lies 0.58 eV above the valence-band top and 0.84 eV below the conduction-band bottom. (+2/0) lies 0.72 eV above the valence-band top and 0.70 eV below the conduction-band bottom. It takes more than one electron at once, but there the charge +1 lies 0.06 eV higher, so near that a negative U isn't shown. (0/−1) lies 1.06 eV above the valence-band top and 0.36 eV below the conduction-band bottom. (−1/−2) lies 1.16 eV above the valence-band top and 0.26 eV below the conduction-band bottom.", "Counting from the valence-band top, the study from r²SCAN+rVV10's energies, in HSE06's gap of 1.5 eV, has (+3/+2) at 0.46 eV; (+2/0) at 0.60 eV; (0/−2) at 1.03 eV. That puts (+3/+2) 1.00 eV, (+2/0) 0.86 eV and (0/−2) 0.43 eV below HSE06's conduction-band bottom.", "At a charge of +3, with three unpaired electrons and 74% of the atoms' spin on one Mo, it has 1 S at 2.42 Å, 3 Se at 2.56 to 2.65 Å and 2 Ge at 2.72 to 2.80 Å, and 3 Ge atoms have moved 0.9 to 1.1 Å off their sites. At a charge of +2, with four unpaired electrons and 64% of the atoms' spin on one Mo, it has 1 S at 2.42 Å, 3 Se at 2.58 to 2.83 Å and 3 Ge at 2.67 to 2.85 Å, and 3 Ge atoms have moved 0.9 to 1.0 Å off their sites. At a charge of 0, it has 3 Ge at 2.38 to 2.47 Å, 2 S at 2.46 to 2.53 Å and 1 Se at 2.63 Å, and 2 S atoms have moved 0.9 to 1.0 Å off their sites. At a charge of −1, with three unpaired electrons and 76% of the atoms' spin on one Mo, it has 1 S at 2.38 Å, 2 Ge at 2.62 to 2.66 Å and 3 Se at 2.67 to 2.74 Å, and 2 Ge atoms have moved 1.2 Å off their sites. At a charge of −2, it has 3 Ge at 2.47 to 2.49 Å, 1 S at 2.51 Å and 3 Se at 2.59 to 2.81 Å, and 2 Ge atoms have moved 1.1 to 1.2 Å off their sites.", "The defect's own relaxation in DD-RSH-CAM gained 0.05 eV at +6, 0.03 eV at +4, 0.04 eV at +3, 0.03 eV at +2, 0.04 eV at +1, 0.02 eV at 0, 0.43 eV at −1 and 0.04 eV at −2.", "The following capture's numbers are only for information, and aren't settled, since one of its two states isn't counted as stable. At a charge of +1 the defect can capture a hole from the valence-band top, which frees 0.77 eV. The atoms then rearrange, by 31.9 amu^½ Å in mass-weighted distance, and give 0.23 eV to phonons, so the emission peaks at 0.54 eV. Of that relaxation, 0.18 eV is the correction for the cell's size, mostly for the ions' polarisation beyond it. The motion and its forces are only those within the cell. An atom moves by 1.5 Å or more, even to the nearest copy of the final structure. They relax too little within the cell for the phonons' energy to be told from noise, but by a classical estimate the band is 0.26 eV wide at half its height at 300 K. As it came, that energy is 39 meV, for a Huang–Rhys factor of 5.8, which is only for information. The two states' parabolas cross 0.32 eV up, which is the classical barrier to capture without light. Any error in DD-RSH-CAM's gap passes into these energies. This capture is at the level (+2/+1), 0.77 eV above the valence-band top and 0.64 eV below the conduction-band bottom. That isn't among the levels above, since the state at a charge of +1 misses being stable by 0.06 eV where it comes nearest. In that state, with three unpaired electrons and 62% of the atoms' spin on one Mo, it has 2 S at 2.39 to 2.55 Å, 3 Ge at 2.54 to 2.67 Å and 1 Se at 2.65 Å, and 2 S atoms have moved 0.8 to 0.9 Å off their sites.", "Where Mo has a partly filled d or f shell, its levels are less sure, since its starting structures and spins come from semilocal functionals, and a hybrid too can misplace such a shell. That near the conduction-band bottom, and at so high a charge, (−1/−2) may not lie in the gap at all, given the error of the correction for the cell's size.", "The charge −1 is stable by only 0.05 eV, which is within this method's error, so it may not be stable at all."]}, "run_times": ["HSE06 single point, with a search for lower states, in our DFT code, 2 runs (64 to 65 atoms): 206 to 368 s each on 8 vCPUs (AMD EPYC).", "HSE06 relaxation, with a search for lower states, in our DFT code, 18 runs (64 to 65 atoms): 131 to 1,867 s each on 8 vCPUs (AMD EPYC, Intel Xeon).", "HSE06 band edges of the host in our DFT code (16 atoms): 18 s on 16 vCPUs (AMD EPYC).", "HSE06 relaxation of the host's own cell in our DFT code (16 atoms): 236 s on 8 vCPUs (Intel Xeon).", "HSE06 band edges of the host in our DFT code (16 atoms): 35 s on 8 vCPUs (AMD EPYC).", "DD-RSH-CAM single point, with a search for lower states, in our DFT code, 2 runs (64 to 65 atoms): 311 to 584 s each on 8 vCPUs (AMD EPYC, Intel Xeon).", "DD-RSH-CAM relaxation, with a search for lower states, in our DFT code, 17 runs (64 to 65 atoms): 286 to 2,591 s each on 8 vCPUs (AMD EPYC, Intel Xeon).", "DD-RSH-CAM band edges of the host in our DFT code (16 atoms): 32 s on 16 vCPUs (AMD EPYC).", "DD-RSH-CAM relaxation of the host's own cell in our DFT code (16 atoms): 495 s on 8 vCPUs (Intel Xeon).", "DD-RSH-CAM band edges of the host in our DFT code (16 atoms): 177 s on 8 vCPUs (Intel Xeon).", "HSE06 single point of a reference in our DFT code (1 atoms): 11 s on 8 vCPUs (AMD EPYC).", "r²SCAN+rVV10 single point, with a search for lower states, in our DFT code, 5 runs (64 to 65 atoms): 131 to 318 s each on 8 vCPUs (Intel Xeon).", "r²SCAN+rVV10 single point of a reference in our DFT code (1 atoms): 4 s on 8 vCPUs (AMD EPYC).", "G₀W₀ of the host in our DFT code (16 atoms): 109 s on 16 vCPUs (Intel Xeon).", "G₀W₀ of a doped supercell in our DFT code, 2 runs (65 atoms): 122 to 131 s each on 16 vCPUs (AMD EPYC, Intel Xeon)."]}